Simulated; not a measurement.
{"title": "First ligand exchange, on β-Si₃N₄(0001) with 6.0 NH₂ and 6.0 NH per nm²: FeCp₂ binds at N–H and loses Cp as CpH", "sort": "first ligand exchange", "process": "Steps of this sort occur in a precursor's half-cycle of atomic layer deposition. These molecules and this surface are one of many combinations that were calculated for comparison, and need not be a working process.", "equation": "N–H* + FeCp₂ → N–Fe(C₅H₅)* + CpH", "notation": "A star marks what is bound to the surface. Cp is cyclopentadienyl.", "surface": "β-Si₃N₄(0001) with 6.0 NH₂ and 6.0 NH per nm²", "molecules": ["FeCp₂, bis(cyclopentadienyl)iron", "CpH, cyclopentadiene"], "series": [{"series": "on several surfaces: FeCp₂ binds at X–H and loses Cp as CpH", "what_changes": "the surface", "here": "β-Si₃N₄(0001) with 6.0 NH₂ and 6.0 NH per nm²"}, {"series": "on β-Si₃N₄(0001) with 6.0 NH₂ and 6.0 NH per nm²: M(C₅H₅)₂ binds at N–H and loses Cp as CpH", "what_changes": "the central atom M", "here": "Fe"}, {"series": "on β-Si₃N₄(0001) with 6.0 NH₂ and 6.0 NH per nm²: FeL₂ binds at N–H and loses L as HL", "what_changes": "the ligand L", "here": "Cp"}], "method": {"slab": "The slab was cut from the bulk crystal, with five atomic planes. Its lowest layers are held at the bulk's places, and their cut bonds are capped with H. Its top was annealed with the learned potential PET-MAD-S 1.6, and r²SCAN+rVV10 then chose among several forms. The cell has r²SCAN+rVV10's own lattice constants. The crystal's own narrow channels run straight through the slab, to its held back. For this record DFT relaxed all but the 60 held atoms of the slab's 159 (Si₄₅N₆₉H₄₅), in a periodic cell of 13.16 by 13.16 Å at 120° (1.50 nm²) that is 27.5 Å high.", "dft": "Plane-wave PAW DFT in our DFT code, with a cutoff of 510 eV (around which the plane waves fade out), the Γ point alone, Gaussian smearing of 0.01 eV and a dipole correction. Each gas is one molecule in a box, at the same cutoff. Structures were converged on r²SCAN+rVV10's own forces, to 0.03 eV/Å unless a doubt says otherwise, by our optimiser, in which a learned potential only chooses the next point. Each energy is then a single point with a search for lower electronic states, magnetic ones included. The values in HSE06-D3(BJ), rev-vdW-DF2, RPBE and ωB97M-V are such single points on r²SCAN+rVV10's structures, and not those methods' own minima or saddles. RPBE has no dispersion term, so can put a state that dispersion binds, as it does a large adsorbed molecule, far too high.", "search": "Paths were searched with the potential PET-MAD (PET-MAD-S 1.6, learned from r²SCAN without spin), with D3(BJ) added. From 18 choices of reacting atoms it relaxed 220 poses with the bonds half made, tried to climb from 32 of them to saddles, and drove the bonds from 20 other starts, and found 34 paths, repeats included. The choices were of these sorts: at an NH₂ bonded to one Si, with that group's own hydrogen; at an NH bonded to two Si, with that group's own hydrogen; at an NH₂ bonded to one Si, with the proton of a neighbour, an NH bonded to two Si; at an NH bonded to two Si, with the proton of a neighbour, an NH₂ bonded to one Si; at an NH bonded to two Si, with that group's own hydrogen, from a start that also touches an NH₂ bonded to one Si; at an NH₂ bonded to one Si, with that group's own hydrogen, from a start that also touches an NH bonded to two Si; at an NH₂ bonded to one Si, with that group's own hydrogen, from a start that also touches an NH₂ bonded to one Si. A second learned potential made 184 further searches for saddles and relaxed 200 poses of the adsorbed gas. 9 of the lowest paths were then tried in DFT. The record gives one that runs downhill from the gas if there is one, and otherwise the lowest, preferring those without side reactions. Each saddle has a negative curvature in DFT, and was followed down on both sides. A lower path, or another reaction altogether, may exist. Any barrier between the gas and the path's start wasn't searched for in DFT.", "zero_point_terms": "They are harmonic, from the vibrations of 15 atoms at and around the reacting bonds, with all the others held. Each is for r²SCAN+rVV10's own states, and needn't suit a method whose value is between others. None is given for a value whose free molecule isn't wholly among those atoms.", "warnings": "The optimiser's points go through the program's interface for dynamics, which can warn of a trajectory's energy whenever the search jumps to an unrelated structure. A real change of electronic state at a given structure shows against its single point, and is then listed as a doubt."}, "known_errors": ["This sort of step missed our check against measurements. Against 4 measured apparent activation energies, of silanes with silica's OH and of water with Al–CH₃, with zero-point terms added, r²SCAN+rVV10 was off by 0.27 eV on average (31% of their mean size), and too low in 2. On the same structures the error was 0.26 eV (30%) in HSE06-D3(BJ), 0.28 eV (33%) in rev-vdW-DF2, 0.48 eV (56%) in RPBE. Of 5 differences over 0.3 eV between those cases, r²SCAN+rVV10 had the right sign in 3, and was off by 0.45 eV (55%) on average. One reference was measured in supercritical CO₂, and one is our slope through two measured rates. No barrier of a metal precursor, or on a nitride, was checked. As a rough test of energies, one molecule's ligand exchanges in r²SCAN+rVV10 released this share of a whole cycle's measured heat, which includes the film's condensation: 72% for Al₂O₃.", "In 97 random steps of this kind, searched with one potential, a second search with twice the tries found a path more than 0.1 eV lower, or one with no barrier, in 16, where barriers averaged 0.9 eV. Three slower ones hadn't ended, and neither search can find a mechanism that wasn't among its routes.", "On our structures, mostly of non-metals, VASP's single points repeated 133 of r²SCAN+rVV10's barriers to 0.008 eV on average (1% of their mean size), and 159 reaction energies to 0.012 eV (1%). A finer k-mesh moved such values by under 0.01 eV on average (under 1%), and by 0.17 eV at most.", "Energies are electronic ones, extrapolated to no smearing, with no zero-point, thermal or entropy terms and no spin–orbit coupling. They hold for this slab and coverage, and the slab's size wasn't varied for this case."], "doubts": ["Some of these results are doubtful; see the notes after them."], "reacting_bonds": {"site_and_mechanism": "at an NH₂ bonded to one Si, with that group's own hydrogen", "bonds_to_form": ["H137–C161", "Fe160–N134"], "bonds_to_break": ["N134–H137"], "bonds_free_to_break_or_stay": ["Fe160–C161", "Fe160–C162", "Fe160–C163", "Fe160–C164", "Fe160–C165"]}, "outcome": "Two saddles were found on the path.", "values": [{"quantity": "barrier", "definition": "The energy of saddle 2 less that of the path's start. It's the path's largest rise from a minimum to a later saddle.", "eV": {"r²SCAN+rVV10": 2.85, "HSE06-D3(BJ)": 2.62, "rev-vdW-DF2": 3.21, "RPBE": 3.75, "ωB97M-V": 2.8}, "agreement": "The slab's 4 methods with dispersion span 0.59 eV, or 21% of r²SCAN+rVV10's value.", "zero_point_term_to_add_eV": {"r²SCAN+rVV10": -0.18}}, {"quantity": "saddle's energy from the gas", "definition": "The energy of saddle 2 less that of the reactants apart. It's negative where the saddle lies below the gas's level.", "eV": {"r²SCAN+rVV10": 2.31, "HSE06-D3(BJ)": 2.05, "rev-vdW-DF2": 2.75, "RPBE": 3.99, "ωB97M-V": 2.23}, "agreement": "The slab's 4 methods with dispersion agree on the sign, and span 0.70 eV, or 30% of r²SCAN+rVV10's value. RPBE, without dispersion, has the same sign as r²SCAN+rVV10."}, {"quantity": "reverse barrier", "definition": "The energy of saddle 2 less that of the path's end. It's the largest such rise on the way back from the path's end.", "eV": {"r²SCAN+rVV10": 1.09, "HSE06-D3(BJ)": 0.96, "rev-vdW-DF2": 1.38, "RPBE": 1.45, "ωB97M-V": 0.94}, "agreement": "The slab's 4 methods with dispersion span 0.44 eV, or 40% of r²SCAN+rVV10's value.", "zero_point_term_to_add_eV": {"r²SCAN+rVV10": -0.13}}, {"quantity": "largest rise", "definition": "Each method's own largest rise from one state to a later one, between the reactants and the products, among the states that it calculated. In r²SCAN+rVV10 it's from the path's start to saddle 2.", "eV": {"r²SCAN+rVV10": 2.85, "HSE06-D3(BJ)": 2.62, "rev-vdW-DF2": 3.21, "RPBE": 3.99, "ωB97M-V": 2.8}, "agreement": "The slab's 4 methods with dispersion span 0.59 eV, or 21% of r²SCAN+rVV10's value.", "zero_point_term_to_add_eV": {"r²SCAN+rVV10": -0.18}}, {"quantity": "adsorption energy", "definition": "The energy of the path's start less that of the reactants apart. It's negative where the gas binds, before it reacts. Only places near the reacting sites were searched.", "eV": {"r²SCAN+rVV10": -0.54, "HSE06-D3(BJ)": -0.57, "rev-vdW-DF2": -0.46, "RPBE": 0.24, "ωB97M-V": -0.57}, "agreement": "The slab's 4 methods with dispersion agree on the sign, and span 0.11 eV, or 20% of r²SCAN+rVV10's value. RPBE, without dispersion, has the opposite sign to r²SCAN+rVV10."}, {"quantity": "reaction energy", "definition": "The energy of the products apart less that of the reactants apart. It's negative where the step releases energy. The surface after was relaxed from this path's end, and may not be in its lowest form.", "eV": {"r²SCAN+rVV10": 1.84, "HSE06-D3(BJ)": 0.96, "rev-vdW-DF2": 2.59, "RPBE": 2.32, "ωB97M-V": 1.25}, "agreement": "The slab's 4 methods with dispersion agree on the sign, and span 1.63 eV, or 89% of r²SCAN+rVV10's value. RPBE, without dispersion, has the same sign as r²SCAN+rVV10."}, {"quantity": "reaction energy to the lowest product found", "definition": "The same equation's energy, to the lowest product of a separate search over sites and conformers, which a learned potential proposed and DFT relaxed. No path to that product was calculated. This case's series take this value. Its route or site, before it relaxed: at an NH bonded to two Si, with that group's own hydrogen, from a start that also touches an NH₂ bonded to one Si. In it N101 is bonded to Si65, Si89 and Fe160; N153 is bonded to H159, H156, Si93 and Fe160; Fe160 is bonded to N101, N153, C173, N134 and C174. It's the lower of the two in r²SCAN+rVV10, but in RPBE the product of the plain reaction energy lies lower.", "eV": {"r²SCAN+rVV10": 1.46, "HSE06-D3(BJ)": 0.46, "rev-vdW-DF2": 2.36, "RPBE": 2.46, "ωB97M-V": 0.83}, "agreement": "The slab's 4 methods with dispersion agree on the sign, and span 1.90 eV, or 130% of r²SCAN+rVV10's value. RPBE, without dispersion, has the same sign as r²SCAN+rVV10."}, {"quantity": "reaction energy before anything leaves", "definition": "The energy of the path's end less that of the reactants apart.", "eV": {"r²SCAN+rVV10": 1.22, "HSE06-D3(BJ)": 1.08, "rev-vdW-DF2": 1.37, "RPBE": 2.54, "ωB97M-V": 1.29}, "agreement": "The slab's 4 methods with dispersion agree on the sign, and span 0.29 eV, or 24% of r²SCAN+rVV10's value. RPBE, without dispersion, has the same sign as r²SCAN+rVV10."}, {"quantity": "desorption energy of what leaves", "definition": "The energy of the products apart less that of the path's end. It includes the surface's relaxation afterwards, and no barrier to it was searched for.", "eV": {"r²SCAN+rVV10": 0.62, "HSE06-D3(BJ)": -0.12, "rev-vdW-DF2": 1.21, "RPBE": -0.21, "ωB97M-V": -0.04}, "agreement": "The slab's 4 methods with dispersion disagree on the sign, and span 1.33 eV, or 215% of r²SCAN+rVV10's value. RPBE, without dispersion, has the opposite sign to r²SCAN+rVV10.", "zero_point_term_to_add_eV": {"r²SCAN+rVV10": -0.08}}], "rate_constants": {"about": "log₁₀ of rates in s⁻¹ over one saddle at one site, by harmonic transition-state theory. Each takes its method's energies, and r²SCAN+rVV10's quantum vibrations of the atoms that the zero-point terms cover, with those under 50 cm⁻¹ raised to that. The spread is that of the methods with dispersion. It isn't the whole error, since tunnelling, other paths, anharmonic motion and the other atoms' entropy are left out. None is given where a barrier is too low for the theory, or from a molecule that the method binds by under 3kT. They haven't been checked against measurements, and aren't rates of growth or etching.", "tables": [{"of": "From the path's start over saddle 2. The molecule can desorb instead, so this doesn't rank gases by how readily they react.", "rates": [{"celsius": 100, "log10_per_second": {"r²SCAN+rVV10": -22.8, "HSE06-D3(BJ)": -19.7, "rev-vdW-DF2": -27.7, "RPBE": null, "ωB97M-V": -22.2}, "spread_in_decades": 8.0}, {"celsius": 200, "log10_per_second": {"r²SCAN+rVV10": -15.1, "HSE06-D3(BJ)": -12.6, "rev-vdW-DF2": -18.9, "RPBE": null, "ωB97M-V": -14.6}, "spread_in_decades": 6.3}, {"celsius": 300, "log10_per_second": {"r²SCAN+rVV10": -10.1, "HSE06-D3(BJ)": -8.0, "rev-vdW-DF2": -13.2, "RPBE": null, "ωB97M-V": -9.7}, "spread_in_decades": 5.2}, {"celsius": 400, "log10_per_second": {"r²SCAN+rVV10": -6.6, "HSE06-D3(BJ)": -4.8, "rev-vdW-DF2": -9.2, "RPBE": null, "ωB97M-V": -6.2}, "spread_in_decades": 4.4}]}, {"of": "Backwards from the path's end over saddle 2. The molecule can desorb instead, so this doesn't rank gases by how readily they react.", "rates": [{"celsius": 100, "log10_per_second": {"r²SCAN+rVV10": -0.2, "HSE06-D3(BJ)": null, "rev-vdW-DF2": -4.0, "RPBE": null, "ωB97M-V": null}}, {"celsius": 200, "log10_per_second": {"r²SCAN+rVV10": 2.6, "HSE06-D3(BJ)": null, "rev-vdW-DF2": -0.4, "RPBE": null, "ωB97M-V": null}}, {"celsius": 300, "log10_per_second": {"r²SCAN+rVV10": 4.5, "HSE06-D3(BJ)": null, "rev-vdW-DF2": 2.0, "RPBE": null, "ωB97M-V": null}}, {"celsius": 400, "log10_per_second": {"r²SCAN+rVV10": 5.8, "HSE06-D3(BJ)": null, "rev-vdW-DF2": 3.7, "RPBE": null, "ωB97M-V": null}}]}]}, "notes": ["In HSE06-D3(BJ) the atoms' moments differ much from r²SCAN+rVV10's in saddle 1 and the path's end.", "rev-vdW-DF2's values are less sure, since the program warned of saddle 2 (changed spin).", "In rev-vdW-DF2 the atoms' moments differ much from r²SCAN+rVV10's in saddle 2.", "RPBE's values are less sure, since the program warned of saddle 2 (changed spin).", "In RPBE the atoms' moments differ much from r²SCAN+rVV10's in saddle 2.", "In ωB97M-V the atoms' moments differ much from r²SCAN+rVV10's in saddle 1 and the path's end."], "states": {"about": "All of these are r²SCAN+rVV10's, unless a key names another method. An atom's number is its place in the cell, and a bonded neighbour is any atom within about 1.3 times the sum of the covalent radii, which at a saddle can be a mere contact. Energies count from the surface before the step, with any arriving gas far away. An imaginary wavenumber is from DFT's curvature along a direction that the optimiser's model gave, so its size is a lower limit. Stiff vibrations are the harmonic ones above 1300 cm⁻¹, of the atoms around the reacting bonds alone. Atoms' moments are Hirshfeld's. A slab's gap and edges are those of the whole thin slab at its k-points, surface states and underside included, so they aren't the material's own. Where a molecule has no bound empty level, its LUMO is a state of its box. The dipole is the whole cell's, and is positive where its positive end is on top.", "in_order": [{"state": "the surface before the step", "is": "a minimum", "lengths_Å": {"N134–H137": 1.01}, "stiff_vibrations_per_cm": [1536, 3524, 3625], "bonded_neighbours_Å": {"N134": "H140 1.01, H137 1.01, Si86 1.73", "H137": "N134 1.01"}, "bader_charges_e": {"N134": -1.57, "H137": 0.36}, "gap_eV": {"r²SCAN+rVV10": 3.73, "HSE06-D3(BJ)": 4.21}, "band_edges_from_the_vacuum_eV": {"r²SCAN+rVV10": {"highest_filled": -4.25, "lowest_empty": -0.52}, "HSE06-D3(BJ)": {"highest_filled": -4.84, "lowest_empty": -0.63}}, "dipole_e_Å": 0.76}, {"state": "the arriving gas", "is": "a molecule of FeC₁₀H₁₀", "lengths_Å": {"Fe160–C161": 2.03, "Fe160–C162": 2.03, "Fe160–C163": 2.03, "Fe160–C164": 2.03, "Fe160–C165": 2.03}, "bonded_neighbours_Å": {"Fe160": "10 C at 2.03 to 2.03", "C161": "H166 1.08, C162 1.43, C165 1.43, Fe160 2.03", "C162": "H167 1.08, C161 1.43, C163 1.43, Fe160 2.03", "C163": "H168 1.08, C162 1.43, C164 1.43, Fe160 2.03", "C164": "H169 1.08, C165 1.43, C163 1.43, Fe160 2.03", "C165": "H170 1.08, C164 1.43, C161 1.43, Fe160 2.03"}, "bader_charges_e": {"Fe160": 0.84, "C161": -0.12, "C162": -0.12, "C163": -0.12, "C164": -0.12, "C165": -0.12}, "homo_lumo_gap_eV": {"r²SCAN+rVV10": 3.41, "HSE06-D3(BJ)": 5.03}}, {"state": "the path's start", "is": "a minimum", "energy_eV": -0.54, "lengths_Å": {"H137–C161": 3.05, "Fe160–N134": 3.85, "N134–H137": 1.01, "Fe160–C161": 2.04, "Fe160–C162": 2.03, "Fe160–C163": 2.03, "Fe160–C164": 2.03, "Fe160–C165": 2.04}, "bonded_neighbours_Å": {"N134": "H137 1.01, H140 1.01, Si86 1.72", "H137": "N134 1.01", "Fe160": "10 C at 2.03 to 2.04", "C161": "H166 1.08, C162 1.43, C165 1.43, Fe160 2.04", "C162": "H167 1.08, C161 1.43, C163 1.43, Fe160 2.03", "C163": "H168 1.08, C164 1.43, C162 1.43, Fe160 2.03", "C164": "H169 1.08, C165 1.43, C163 1.43, Fe160 2.03", "C165": "H170 1.08, C161 1.43, C164 1.43, Fe160 2.04"}, "bader_charges_e": {"N134": -1.58, "H137": 0.37, "Fe160": 0.84, "C161": -0.12, "C162": -0.13, "C163": -0.12, "C164": -0.13, "C165": -0.13, "sum over the atoms from the gas": -0.01}, "gap_eV": {"r²SCAN+rVV10": 3.31, "HSE06-D3(BJ)": 4.19}, "dipole_e_Å": 0.74}, {"state": "saddle 1", "is": "a saddle", "energy_eV": 1.37, "lengths_Å": {"H137–C161": 2.12, "Fe160–N134": 2.54, "N134–H137": 1.02, "Fe160–C161": 2.95, "Fe160–C162": 2.51, "Fe160–C163": 2.07, "Fe160–C164": 2.18, "Fe160–C165": 2.76}, "angles_deg": {"N134–H137–C161": 142, "Fe160–C161–H137": 60, "H137–N134–Fe160": 84, "C161–Fe160–N134": 65, "C162–Fe160–N134": 84, "C163–Fe160–N134": 116, "C164–Fe160–N134": 105, "C165–Fe160–N134": 75}, "imaginary_wavenumber_per_cm": 65, "bonded_neighbours_Å": {"N134": "H137 1.02, H140 1.02, Si86 1.76", "H137": "N134 1.02", "Fe160": "C174 2.06, C173 2.06, C163 2.07, C172 2.10, C175 2.10, C171 2.13, C164 2.18", "C161": "H166 1.08, C165 1.40, C162 1.41", "C162": "H167 1.08, C161 1.41, C163 1.42", "C163": "H168 1.08, C162 1.42, C164 1.43, Fe160 2.07", "C164": "H169 1.08, C165 1.42, C163 1.43, Fe160 2.18", "C165": "H170 1.08, C161 1.40, C164 1.42"}, "bader_charges_e": {"N134": -1.56, "H137": 0.38, "Fe160": 0.94, "C161": -0.09, "C162": -0.12, "C163": -0.15, "C164": -0.16, "C165": -0.09}, "moments_muB": {"cell": 0.0}, "gap_eV": {"r²SCAN+rVV10": 2.06, "HSE06-D3(BJ)": 2.83}, "dipole_e_Å": 0.4}, {"state": "intermediate 1", "is": "a minimum", "energy_eV": 1.22, "lengths_Å": {"H137–C161": 2.1, "Fe160–N134": 2.17, "N134–H137": 1.03, "Fe160–C161": 3.42, "Fe160–C162": 2.98, "Fe160–C163": 2.18, "Fe160–C164": 2.23, "Fe160–C165": 3.05}}, {"state": "saddle 2", "is": "a saddle", "energy_eV": 2.31, "lengths_Å": {"H137–C161": 1.25, "Fe160–N134": 2.02, "N134–H137": 1.51, "Fe160–C161": 2.98, "Fe160–C162": 2.37, "Fe160–C163": 2.16, "Fe160–C164": 2.69, "Fe160–C165": 3.16}, "angles_deg": {"N134–H137–C161": 149, "Fe160–C161–H137": 57, "H137–N134–Fe160": 90, "C161–Fe160–N134": 61, "C162–Fe160–N134": 80, "C163–Fe160–N134": 112, "C164–Fe160–N134": 102, "C165–Fe160–N134": 76}, "imaginary_wavenumber_per_cm": 732, "bonded_neighbours_Å": {"N134": "H140 1.03, Si86 1.75, Fe160 2.02", "H137": "C161 1.25", "Fe160": "N134 2.02, C171 2.11, C172 2.12, C175 2.14, C173 2.14, C174 2.15, C163 2.16, C162 2.37", "C161": "H166 1.08, H137 1.25, C165 1.46, C162 1.47", "C162": "H167 1.08, C163 1.40, C161 1.47, Fe160 2.37", "C163": "H168 1.08, C162 1.40, C164 1.44, Fe160 2.16", "C164": "H169 1.08, C165 1.37, C163 1.44", "C165": "H170 1.08, C164 1.37, C161 1.46"}, "bader_charges_e": {"N134": -1.64, "H137": 0.27, "Fe160": 1.01, "C161": -0.14, "C162": -0.12, "C163": -0.15, "C164": -0.09, "C165": -0.05}, "moments_muB": {"cell": 2.0, "Fe160": 1.97}, "gap_eV": {"r²SCAN+rVV10": 1.51, "HSE06-D3(BJ)": 2.98}, "dipole_e_Å": 0.69}, {"state": "the path's end", "is": "a minimum", "energy_eV": 1.22, "lengths_Å": {"H137–C161": 1.1, "Fe160–N134": 1.82, "N134–H137": 4.66, "Fe160–C161": 3.13, "Fe160–C162": 2.06, "Fe160–C163": 2.09, "Fe160–C164": 3.07, "Fe160–C165": 3.54}, "bonded_neighbours_Å": {"N134": "H140 1.02, Si86 1.72, Fe160 1.82", "H137": "C161 1.10", "Fe160": "N134 1.82, C162 2.06, C163 2.09, C172 2.09, C171 2.10, C173 2.11, C175 2.12, C174 2.13", "C161": "H137 1.10, H166 1.10, C165 1.50, C162 1.51", "C162": "H167 1.08, C163 1.42, C161 1.51, Fe160 2.06", "C163": "H168 1.08, C162 1.42, C164 1.46, Fe160 2.09", "C164": "H169 1.08, C165 1.34, C163 1.46", "C165": "H170 1.08, C164 1.34, C161 1.50"}, "bader_charges_e": {"N134": -1.63, "H137": 0.0, "Fe160": 1.02, "C161": 0.04, "C162": -0.14, "C163": -0.15, "C164": -0.04, "C165": -0.06}, "gap_eV": {"r²SCAN+rVV10": 1.84, "HSE06-D3(BJ)": 2.98}, "dipole_e_Å": 0.63}, {"state": "the surface after the step", "is": "a minimum", "lengths_Å": {"Fe160–N134": 1.85}, "stiff_vibrations_per_cm": [3495], "bonded_neighbours_Å": {"N134": "H140 1.02, Si86 1.71, Fe160 1.85", "Fe160": "N134 1.85, C174 2.17, C175 2.22, C173 2.23, C172 2.32, C171 2.32"}, "bader_charges_e": {"N134": -1.75, "Fe160": 1.13}, "moments_muB": {"cell": 4.0, "Fe160": 3.46, "N134": 0.14}, "gap_eV": {"r²SCAN+rVV10": 1.51, "HSE06-D3(BJ)": 3.0}, "band_edges_from_the_vacuum_eV": {"r²SCAN+rVV10": {"highest_filled": -4.34, "lowest_empty": -2.83}, "HSE06-D3(BJ)": {"highest_filled": -4.92, "lowest_empty": -1.92}}, "dipole_e_Å": 0.66}, {"state": "the leaving gas", "is": "a molecule of C₅H₆", "lengths_Å": {"H137–C161": 1.1}, "bonded_neighbours_Å": {"H137": "C161 1.10", "C161": "H137 1.10, H166 1.10, C162 1.50, C165 1.50", "C162": "H167 1.08, C163 1.35, C161 1.50", "C163": "H168 1.08, C162 1.35, C164 1.46", "C164": "H169 1.08, C165 1.35, C163 1.46", "C165": "H170 1.08, C164 1.35, C161 1.50"}, "bader_charges_e": {"H137": 0.03, "C161": 0.02, "C162": -0.05, "C163": -0.04, "C164": -0.04, "C165": -0.05}, "homo_lumo_gap_eV": {"r²SCAN+rVV10": 4.15, "HSE06-D3(BJ)": 5.0}}]}, "structures": {"about": "Positions in Å of the reacting groups and the atoms that hold them, with the vacuum along +z. The slab is periodic in its plane, so two bonded atoms may be printed a cell apart. The minima and saddles are r²SCAN+rVV10's.", "the path's start": "Si86 1.54 9.81 13.01; N134 2.11 8.96 14.39; H137 2.10 9.43 15.28; H140 1.84 7.99 14.49; Fe160 2.92 8.10 18.06; C161 4.31 7.79 16.60; C162 4.63 7.03 17.76; C163 4.78 7.93 18.86; C164 4.56 9.26 18.37; C165 4.27 9.17 16.97; H166 4.12 7.40 15.61; H167 4.70 5.96 17.81; H168 4.99 7.66 19.88; H169 4.58 10.16 18.95; H170 4.06 10.00 16.31; C171 1.07 8.86 17.71; C172 1.40 8.95 19.10; C173 1.66 7.63 19.57; C174 1.49 6.73 18.48; C175 1.12 7.49 17.33; H176 0.81 9.69 17.07; H177 1.47 9.86 19.68; H178 1.96 7.37 20.57; H179 1.64 5.66 18.51; H180 0.93 7.10 16.34", "saddle 1": "Si86 1.51 9.82 13.05; N134 1.84 8.98 14.56; H137 2.83 8.88 14.76; H140 1.50 8.02 14.48; Fe160 1.61 9.19 17.08; C161 4.19 8.07 16.17; C162 3.38 7.41 17.13; C163 3.12 8.31 18.19; C164 3.64 9.58 17.81; C165 4.32 9.40 16.58; H166 4.56 7.63 15.26; H167 3.10 6.36 17.11; H168 2.74 8.04 19.17; H169 3.70 10.46 18.44; H170 4.82 10.19 16.04; C171 -0.27 10.07 16.63; C172 0.39 10.80 17.65; C173 0.63 9.91 18.74; C174 0.12 8.63 18.38; C175 -0.44 8.73 17.07; H176 -0.56 10.48 15.68; H177 0.67 11.84 17.62; H178 1.14 10.15 19.66; H179 0.17 7.74 18.98; H180 -0.88 7.92 16.51", "saddle 2": "Si86 1.49 9.80 13.12; N134 1.85 8.98 14.62; H137 3.26 8.59 14.97; H140 1.65 7.99 14.43; Fe160 1.39 9.13 16.58; C161 4.07 8.10 15.79; C162 3.09 7.48 16.69; C163 2.94 8.29 17.82; C164 3.83 9.41 17.68; C165 4.55 9.27 16.52; H166 4.75 7.48 15.22; H167 2.65 6.51 16.54; H168 2.46 8.00 18.74; H169 3.92 10.23 18.38; H170 5.25 10.00 16.16; C171 -0.43 10.19 16.48; C172 0.47 10.88 17.34; C173 0.77 10.02 18.42; C174 0.06 8.80 18.23; C175 -0.68 8.91 17.04; H176 -0.85 10.61 15.58; H177 0.85 11.88 17.22; H178 1.45 10.24 19.24; H179 0.11 7.93 18.86; H180 -1.29 8.12 16.62", "the path's end": "Si86 1.53 9.82 13.06; N134 2.02 8.92 14.45; H137 4.92 8.17 18.03; H140 2.08 7.95 14.17; Fe160 2.25 9.11 16.25; C161 4.45 7.30 17.56; C162 3.65 7.60 16.31; C163 2.36 7.03 16.48; C164 2.28 6.47 17.83; C165 3.46 6.62 18.46; H166 5.28 6.62 17.31; H167 4.16 7.65 15.36; H168 1.72 6.67 15.68; H169 1.39 6.02 18.25; H170 3.67 6.32 19.48; C171 0.84 10.53 16.88; C172 2.07 11.17 16.58; C173 3.07 10.64 17.45; C174 2.44 9.69 18.29; C175 1.07 9.61 17.94; H176 -0.09 10.68 16.35; H177 2.24 11.87 15.77; H178 4.11 10.91 17.46; H179 2.93 9.08 19.04; H180 0.34 8.95 18.38"}, "notes_on_the_results": {"doubts": ["The total spin changes between intermediate 1 and saddle 2. The crossing between the spin states wasn't calculated, and may lie higher or slow the step.", "The total spin changes between saddle 2 and the path's end. The crossing between the spin states wasn't calculated, and may lie higher or slow the step.", "The total spin changes between the path's end and the products apart. The crossing between the spin states wasn't calculated, and may lie higher or slow the step.", "The single point of saddle 2, whose energy is the one used, lies 0.06 eV below the run that made its structure, so the two are probably in different electronic states.", "The program warned of the electronic state or energy of saddle 2 (changed spin, uncompensated moments)."]}, "run_times": ["search for the step's paths with the learned potential PET-MAD and D3(BJ) (180 atoms): 9,602 s on 16 vCPUs (AMD EPYC).", "first guesses at the step's saddles with the learned potential PET-MAD and D3(BJ) (180 atoms): 786 s on 16 vCPUs (AMD EPYC).", "searches for saddles and their ends with a learned potential, and not DFT, 3 runs (180 atoms): 38 to 755 s each on one shared H100.", "turning groups about their bonds, with no energies: 4 s on 4 vCPUs (AMD EPYC).", "relaxations with a learned potential, and not DFT, 2 runs (169 to 180 atoms): 21 to 64 s each on one shared H100.", "checks of the proposed structures with the learned potential PET-MAD and D3(BJ), 2 runs (180 atoms): 86 to 2,081 s each on 8 vCPUs (AMD EPYC, Intel Xeon).", "r²SCAN+rVV10 relaxation in our DFT code, with the learned potential PET-MAD choosing the steps, 16 runs (159 to 180 atoms): 34 to 1,287 s each on 16 vCPUs (AMD EPYC, Intel Xeon).", "r²SCAN+rVV10 single point in our DFT code, with a search for lower electronic states, 25 runs (159 to 180 atoms): 48 to 1,458 s each on 16 vCPUs (AMD EPYC, AMD EPYC 9755, Intel Xeon).", "r²SCAN+rVV10 relaxation of a molecule in our DFT code, with the learned potential PET-MAD choosing the steps, 3 runs (11 to 21 atoms): 23 to 101 s each on 8 vCPUs (AMD EPYC, Intel Xeon).", "r²SCAN+rVV10 single point of a molecule in our DFT code, with a search for lower electronic states, 3 runs (11 to 21 atoms): 36 to 102 s each on 8 vCPUs (AMD EPYC, AMD EPYC 9755).", "r²SCAN+rVV10 search for saddles and their ends in our DFT code, with the learned potential PET-MAD choosing the steps, 6 runs (180 atoms): 325 to 6,048 s each on 16 vCPUs (AMD EPYC, Intel Xeon).", "search for the lowest product with the learned potential PET-MAD and D3(BJ) (180 atoms): 900 s on 16 vCPUs (AMD EPYC).", "rev-vdW-DF2 single point in our DFT code, with a search for lower electronic states, 2 runs (159 to 169 atoms): 31 to 147 s each on 16 vCPUs (AMD EPYC, Intel Xeon 6975P-C).", "RPBE single point in our DFT code, with a search for lower electronic states, 2 runs (159 to 169 atoms): 21 to 70 s each on 16 vCPUs (AMD EPYC).", "HSE06-D3(BJ) single point in our DFT code, with a search for lower electronic states (169 atoms): 27 s on one H100.", "ωB97M-V single point in our DFT code, with a search for lower electronic states (169 atoms): 61 s on one H100.", "rev-vdW-DF2 single point of a molecule in our DFT code, with a search for lower electronic states, 2 runs (11 to 21 atoms): 15 to 42 s each on 8 vCPUs (AMD EPYC, AMD EPYC 9755).", "RPBE single point of a molecule in our DFT code, with a search for lower electronic states, 2 runs (11 to 21 atoms): 11 to 16 s each on 8 vCPUs (AMD EPYC, AMD EPYC 9755).", "HSE06-D3(BJ) single point of a molecule in our DFT code, with a search for lower electronic states (21 atoms): 27 s on one H100.", "ωB97M-V single point of a molecule in our DFT code, with a search for lower electronic states (21 atoms): 24 s on one H100.", "HSE06-D3(BJ) single point of a molecule in our DFT code, with a search for lower electronic states (11 atoms): 18 s on 8 vCPUs (AMD EPYC).", "ωB97M-V single point of a molecule in our DFT code, with a search for lower electronic states (11 atoms): 47 s on 8 vCPUs (AMD EPYC).", "HSE06-D3(BJ) single point in our DFT code, with a search for lower electronic states (159 atoms): 18 s on one H200.", "ωB97M-V single point in our DFT code, with a search for lower electronic states (159 atoms): 23 s on one H200.", "rev-vdW-DF2 single points on 5 structures in our DFT code, with a search for lower electronic states (180 atoms): 1,634 s on 16 vCPUs (AMD EPYC 9755).", "RPBE single points on 5 structures in our DFT code, with a search for lower electronic states (180 atoms): 1,033 s on 16 vCPUs (Intel Xeon Platinum 8488C).", "HSE06-D3(BJ) single points on 5 structures in our DFT code, with a search for lower electronic states (180 atoms): 164 s on one H100.", "ωB97M-V single points on 5 structures in our DFT code, with a search for lower electronic states (180 atoms): 371 s on one H100.", "r²SCAN+rVV10 force constants by finite differences in our DFT code, 6 runs (159 to 180 atoms): 237 to 5,519 s each on 16 vCPUs (AMD EPYC, Intel Xeon 6975P-C).", "r²SCAN+rVV10 force constants by finite differences in our DFT code, 2 runs (11 to 21 atoms): 213 to 304 s each on 8 vCPUs (AMD EPYC, AMD EPYC 9755)."]}